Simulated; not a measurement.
{"formula": "P", "space_group": "Pmna", "property": "band gap", "method": {"name": "HSE06, without phonons or spin–orbit coupling, but for the values that name the coupling", "program": "dft"}, "notes": ["HSE06's band edges were sought on its k-mesh, at points where the ground state's bands lie at or near their edges, and where its own levels pointed to a narrower gap. So a place that symmetry doesn't fix is usually taken from those bands, and is only rough.", "The change that spin–orbit coupling makes to the gap is from HSE06 made self-consistent with it.", "Coordinates of k are in the reciprocal axes of the conventional cell."], "caution": "The crystal's structure or ground state is in some doubt; see the notes after the results.", "structure": {"cell": {"a": 3.294, "b": 5.676, "c": 4.47}, "sites": [["P", "4h", 0, 0.1871, 0.0852]], "relaxed_in": "r²SCAN+rVV10", "starting_structure": "a calculated one from the Alexandria database"}, "values": {"band_gap_eV": 0.33, "gap_type": "indirect, but nearly direct", "valence_top_at": "near k = (0.06, 0.5, 0)", "conduction_bottom_at": "zone-boundary point k = (0, 0.5, 0)", "least_direct_gap_eV": 0.35, "least_direct_gap_at": "zone-boundary point k = (0, 0.5, 0)", "band_gap_with_spin_orbit_eV": 0.33, "least_direct_gap_with_spin_orbit_eV": 0.35}, "measured": ["Measured on P (black phosphorus (orthorhombic), Cmce): band gap 0.33 eV (4.4 K, scanning tunneling spectroscopy).", "Measured on P (black, Cmce): band gap 0.31 eV (electrical and photoconductivity measurements).", "Measured on P (orthorhombic layered black phosphorus, Cmce): band gap 0.3 eV (electrical measurements).", "Measured on P (black phosphorus): band gap 0.3 eV (multilayer).", "Measured on P (black phosphorus (orthorhombic, layered), Cmce): band gap 0.26 eV (77 K, scanning tunnelling spectroscopy)."], "ground_state": {"method": "r²SCAN+rVV10", "program": "dft", "energy_above_hull_meV_per_atom": 29, "band_gap_eV": 0.0, "magnetic_order": "none"}, "notes_on_the_results": {"notes": ["At their nearest, the two edges' k-points lie 0.12 Å⁻¹ apart.", "The remaining notes are on the crystal's structure and ground state.", "The crystal lies 29 meV per atom above another structure of this formula, in space group P2/c.", "The ground state's bands, in r²SCAN+rVV10, touch or overlap only slightly, and that functional can close a real gap."], "on_the_method": {"known_error": "In our tests on 27 semiconductors to which it gave under 1 eV, HSE06 missed the measured gap by 0.2 eV on average."}}, "run_times": {"this_property": ["HSE06 single point with band energies, 4 runs (4 atoms, 192 k-points): from 11 s to 14 s (both of those: bands at 4 k-points) on 16 vCPUs (AMD EPYC), summing to 49 s.", "r²SCAN+SOC single point with band energies (4 atoms, 144 k-points, with a search for the band edges over many further k-points): 6 s on 16 vCPUs (AMD EPYC).", "HSE06+SOC single point with band energies, 4 runs (4 atoms, 192 k-points): from 65 s (bands at 3 k-points) to 85 s (bands at 4 k-points) on 16 vCPUs (AMD EPYC), summing to 4.9 min.", "r²SCAN single point, 2 runs (4 atoms): 4 s (120 k-points) and 7 s (450 k-points) on 4 vCPUs (AMD EPYC).", "r²SCAN single point with band energies, 3 runs (4 atoms, 280 k-points): from 5 s (bands at 27 k-points) to 9 s (bands at 252 k-points) on 4 vCPUs (AMD EPYC), summing to 19 s.", "r²SCAN single point with band energies (4 atoms, 280 k-points, bands at 1,395 k-points): 8 s on 16 vCPUs (AMD EPYC).", "Together these used 98 vCPU-minutes."]}}